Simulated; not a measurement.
{"formula": "BaSr3In4", "space_group": "P4/mmm", "property": "Bader charges", "method": {"name": "r²SCAN, with Bader's analysis of the density", "program": "our DFT code", "known_error": "In our tests on over 100 crystals, our DFT code's and VASP's mean charges of an element differed by 0.01 e in the median, and by about 0.3 e at most, in perchlorates, where our DFT code's match a calculation with all the electrons."}, "notes": ["A Bader charge is not an oxidation state: in a salt it's usually smaller, and in an alloy it also counts how the atoms share the space.", "Our own script averages the atoms' charges, and gives any maximum of the density on a bond between two like atoms of a non-metal or metalloid to those atoms.", "Electrons between the atoms, as in an electride, count as an atom's unless the density has a maximum there."], "values": {"mean_charges_e": {"Ba": 1.09, "Sr": 1.28, "In": -1.24}, "mean_basin_volumes_Å3": {"Ba": 30.7, "Sr": 22.2, "In": 45.3}}, "structure": {"cell": {"a": 5.833, "c": 8.18}, "sites": [["Ba", "1a", 0, 0, 0], ["Sr", "1b", 0, 0, 0.5], ["Sr", "1c", 0.5, 0.5, 0], ["Sr", "1d", 0.5, 0.5, 0.5], ["In", "4i", 0, 0.5, 0.2692]], "relaxed_in": "r²SCAN", "starting_structure": "a calculated one from the Alexandria database"}, "ground_state": {"method": "r²SCAN", "program": "our DFT code", "energy_above_hull_meV_per_atom": 35, "magnetic_order": "none"}, "run_times": {"this_property": ["Our DFT code, r²SCAN single point with Bader charges (8 atoms, 360 k-points): 22 s on 4 vCPUs (AMD EPYC)."]}}